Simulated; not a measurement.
{"formula": "Ba3Ga2N4", "space_group": "Pnna", "property": "surface energy and band edges", "of": {"face": "(0 1 1)", "terminations": ["BaN, with Ga at 0.52 Å beneath it as cut", "N, with Ba at 0.13 Å beneath it as cut"]}, "method": {"name": "r²SCAN on a slab", "program": "dft"}, "notes": ["The cut breaks 17.7 Ba–N (2.62 to 3.37 Å) and 4.4 Ga–N (2.00 to 2.04 Å) bonds per nm², for the two new faces together.", "The slab's two sides differ, so its energy and stress are their means, and any pair of numbers is in the order of the terminations.", "The slab is bare and stoichiometric. A learned potential (PET-OMat) chose its cut.", "The remaining notes are on the crystal's structure and ground state.", "The gap in r²SCAN is typically 20 to 30% too narrow, by our tests."], "caution": "Some of these results are doubtful; see the notes after them.", "values": {"mean_surface_energy_J_per_m2": null, "ionisation_energy_eV": null, "electron_affinity_eV": null}, "structure": {"cell": {"a": 6.209, "b": 10.491, "c": 10.063}, "sites": [["Ba", "4c", 0.25, 0, 0.094], ["Ba", "8e", 0.1103, 0.1557, 0.413], ["Ga", "4c", 0.25, 0, 0.7701], ["Ga", "4d", 0.6638, 0.25, 0.25], ["N", "8e", 0.0217, 0.0963, 0.6716], ["N", "8e", 0.1406, 0.647, 0.6282]], "relaxed_in": "r²SCAN", "starting_structure": "a measured one from the Crystallography Open Database", "slab": {"atoms": 108, "thickness_A": 21.8, "surface_cell": {"a": 6.21, "b": 14.54, "gamma": 90.0}}}, "ground_state": {"method": "r²SCAN", "program": "dft", "energy_above_hull_meV_per_atom": 0, "magnetic_order": "none"}, "notes_on_the_results": {"notes": ["As cut, the slab has an electric field inside, from a polar cut or from charge that passes between its sides, and it wasn't relaxed. Another termination of this face needn't have one. Such a field tilts a slab's levels, and makes its energy depend on its thickness. So its figures are unreliable, and none is given as a value."], "on_the_method": {"known_error": "None applies, since it gives no value."}}, "run_times": {"this_property": ["The learned potential PET-OMat, first guess at the structure, which DFT may not use (36 atoms): 10 s on 4 vCPUs (AMD EPYC).", "The learned potential PET-OMat, screening and relaxations of candidate slabs, 5 runs: from 59 s (at most 128 atoms, 1 face) to 6.8 min (at most 128 atoms, 12 faces) on 16 vCPUs, summing to 16 min.", "r²SCAN relaxation in a fixed cell (108 atoms, 4 k-points, cell with vacuum, 6 steps): 6 s on one H100 GPU.", "r²SCAN relaxation in a fixed cell (108 atoms, 4 k-points, cell with vacuum, 7 steps): 96 s on 16 vCPUs (AMD EPYC).", "r²SCAN single point (108 atoms, 9 k-points, cell with vacuum): 5 s on one H100 GPU.", "r²SCAN single point, 4 runs: from 21 s (36 atoms, 24 k-points) to 2.3 min (108 atoms, 4 k-points, cell with vacuum) on 4 vCPUs (Intel Xeon), summing to 4.7 min.", "r²SCAN relaxation in a fixed cell, 4 runs (cell with vacuum): from 35 s (72 atoms, 6 k-points, 6 steps) to 6.6 min (180 atoms, 4 k-points, 8 steps) on 16 vCPUs, summing to 13 min.", "r²SCAN single point, 15 runs: from 24 s (72 atoms, 4 k-points, cell with vacuum) to 13 min (108 atoms, 36 k-points, cell with vacuum) on 16 vCPUs (Intel Xeon), summing to 49 min.", "r²SCAN single point, 2 runs (36 atoms): 36 s (24 k-points) and 36 s (32 k-points) on 4 vCPUs (Intel Xeon).", "r²SCAN single point with band energies, 3 runs (cell with vacuum): from 3.7 min (108 atoms, 8 k-points, bands at 17 k-points) to 10 min (180 atoms, 9 k-points, bands at 14 k-points) on 16 vCPUs (Intel Xeon), summing to 23 min.", "r²SCAN single point with band energies, 2 runs (36 atoms, bands at 1 k-point): 29 s (12 k-points) and 31 s (16 k-points) on 4 vCPUs (Intel Xeon).", "HSE06 single point with band energies (36 atoms, 16 k-points, bands at 1 k-point): 49 s on 32 vCPUs (AMD EPYC).", "HSE06 single point, 3 runs (cell with vacuum): from 3.6 min (72 atoms, 4 k-points) to 9.0 min (108 atoms, 4 k-points) on 16 vCPUs (Intel Xeon), summing to 19 min.", "Together these used 33 vCPU-hours and 11 s of an H100.", "These runs were for 6 cuts of its faces together."]}}